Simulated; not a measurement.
{"formula": "Pr2Te4O11", "space_group": "C2/c", "property": "relaxed structure and ground state", "method": {"name": "LDA", "program": "our DFT code", "in_general": "The crystal is relaxed with density functional theory in our DFT code, a plane-wave PAW code, using LDA, the local density approximation, with spin. DFT starts from a learned potential's guess (PET-MAD or PET-OMat) where that lies near the starting structure, and from the starting structure too where the guess goes far. A few collinear magnetic orders are tried wherever a moment survives, and the relaxation keeps the starting symmetry unless such an order lowers it. All this is at 0 K, for perfectly ordered crystals, without zero-point energy, spin–orbit coupling, a Hubbard U or long-range dispersion forces.", "caveats": ["Holding 4f in the core can leave false steps in formation energy against La and Lu, which keep it in the valence. We haven't measured them in LDA. A frozen 4f shell overstates the lanthanides' contraction. In our r²SCAN tests against measured cells, insulators' volumes were typically 2% too large with Pr or Nd and 1 to 2% too small with Dy to Tm, against 0.5% too large with Y, La or Lu.", "Pr's filled 4f level can really lie above the anions' bands, and narrow the gap greatly. Pr₂O₃'s measured optical gap is 3.9 eV (quoted by Boust et al., arXiv:2110.00400), while in our test HSE06 gave 5.3 with that shell frozen.", "Its PAW files were made for PBE, and in tests two programs' LDA formation energies typically differed by 0.01 eV per atom, and by 0.02 in oxides.", "Our PAW files hold the 4f electrons of Pr in the core, as those of a trivalent ion, so its 4f moments and levels are left out unless a method treats that shell by name."]}, "notes": ["Pr is calculated as trivalent, with its 4f electrons held in the core, so their moment and levels are left out. Its PAW file is pslibrary's, regenerated by Quantum ESPRESSO 7.5's atomic code with an added f projector that was set by agreement with VASP."], "values": {"volume_Å3_per_atom": 14.62, "density_g_per_cm3": 6.47, "formation_energy_eV_per_atom": -2.074, "band_gap_eV": 3.19, "least_direct_gap_eV": 3.29, "magnetic_order_without_4f_moments": "none"}, "structure": {"cell": {"a": 12.483, "b": 5.169, "c": 16.075, "beta": 106.61}, "sites": [["Pr", "8f", 0.1182, 0.2409, 0.0373], ["Te", "8f", 0.1247, 0.2307, 0.7062], ["Te", "8f", 0.1248, 0.2176, 0.3677], ["O", "4e", 0, 0.6304, 0.25], ["O", "8f", 0.0258, 0.0932, 0.603], ["O", "8f", 0.0708, 0.3773, 0.4522], ["O", "8f", 0.1525, 0.4386, 0.1753], ["O", "8f", 0.2071, 0.0401, 0.9408], ["O", "8f", 0.249, 0.4314, 0.3667]], "relaxed_in": "LDA", "starting_structure": "a measured one from the Crystallography Open Database", "before_relaxation": {"space_group": "C2/c", "cell": {"a": 12.688, "b": 5.236, "c": 16.292, "beta": 106.05}, "sites": [["Pr", "8f", 0.1189, 0.2442, 0.0376], ["Te", "8f", 0.1198, 0.2296, 0.703], ["Te", "8f", 0.1295, 0.2224, 0.3714], ["O", "4e", 0, 0.6458, 0.25], ["O", "8f", 0.0266, 0.0948, 0.6014], ["O", "8f", 0.0724, 0.3795, 0.4528], ["O", "8f", 0.1476, 0.4453, 0.1727], ["O", "8f", 0.2068, 0.0394, 0.9422], ["O", "8f", 0.2495, 0.4336, 0.3703]]}}, "measured": ["Measured at an unlisted temperature: a = 12.688 Å, b = 5.236 Å, c = 16.292 Å and β = 106.05° (Ijjaali et al., Journal of Alloys and Compounds 354, 115, 2003; COD 1531569). The relaxed volume is 4.4% smaller. In the measured cell, the relaxed fractional coordinates put every atom within 0.09 Å of its measured place."], "notes_on_the_results": {"notes": ["Relaxed Pr₂Te₄O₁₁: space group C2/c, 34 atoms in the primitive cell, 14.62 Å³ per atom, 6.47 g/cm³", "Neighbours: Pr has 8 O at 2.37 to 2.57 Å [1 more O at 3.46 Å]. Te1 has 4 O (3 at 1.84 to 2.02 and 1 at 2.37 Å). Te2 has 3 O (1 at 1.87, 1 at 1.88 and 1 at 1.91 Å) [TeO₃ trigonal pyramid]. O1 has 2 Te at 2.02 Å (138° apart). O2, O3 and O5 have 1 Te at 1.87 to 1.90 Å and 2 Pr at 2.38 to 2.57 Å. O4 has 1 Te at 1.84 Å and 1 Pr at 2.37 Å. O6 has 2 Te at 1.91 and 2.37 Å and 1 Pr at 2.50 Å. The shortest Pr–Pr distance is 3.78 Å.", "Formation energy: −2.074 eV per atom, from double hcp Pr (space group P6_3/mmc), trigonal Te (space group P3_121) and O₂ molecules.", "Holding 4f in the core can leave false steps in formation energy against La and Lu, which keep it in the valence. We haven't measured them in LDA. A frozen 4f shell overstates the lanthanides' contraction. In our r²SCAN tests against measured cells, insulators' volumes were typically 2% too large with Pr or Nd and 1 to 2% too small with Dy to Tm, against 0.5% too large with Y, La or Lu. Pr's filled 4f level can really lie above the anions' bands, and narrow the gap greatly. Pr₂O₃'s measured optical gap is 3.9 eV (quoted by Boust et al., arXiv:2110.00400), while in our test HSE06 gave 5.3 with that shell frozen.", "Magnetism: no moments survive from a start with parallel spins. Pr's 4f moment is left out, since its 4f electrons are held in the core.", "Band gap (LDA): 3.19 eV, indirect, from Γ to a point near k = (0, 0.54, 0). The least direct gap is 3.29 eV, at a point near k = (0, 0.55, 0). Here k is in the reciprocal axes of the conventional cell."]}, "run_times": {"this_calculation": ["The learned potential PET-OMat, first guess at the structure, which DFT may not use (34 atoms): 18 s on 4 vCPUs (AMD EPYC).", "Our DFT code, LDA single point, 2 runs (34 atoms): 14 s (25 k-points, spin-polarised) and 16 s (98 k-points) on 16 vCPUs (AMD EPYC).", "Our DFT code, LDA relaxation (34 atoms, 25 k-points, 10 steps): 53 s on 16 vCPUs (AMD EPYC).", "Our DFT code, LDA single point with band energies, 3 runs (34 atoms, 25 k-points): from 7 s (bands at 15 k-points) to 25 s (bands at 36 k-points) on 16 vCPUs, summing to 55 s.", "Together these used 38 vCPU-minutes."]}}